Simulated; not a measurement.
{"formula": "Ba2SnGeTe5", "space_group": "Cmc2_1", "property": "band gap", "method": {"name": "HSE06, without phonons or spin–orbit coupling, but for the values that name the coupling", "program": "dft", "known_error": "In our tests HSE06 closed several narrow gaps, of up to 0.3 eV, and an optical one of 0.75 eV. A zero can also be false where the real crystal has a lower symmetry."}, "notes": ["The calculation keeps the crystal's symmetry, so it could miss a gap that needs orbitals or charges to order, or atoms to pair."], "caution": "The crystal's structure or ground state is in some doubt; see the notes after the results.", "values": {"band_gap_eV": 0.0, "band_gap_with_spin_orbit_eV": 0.0}, "structure": {"cell": {"a": 4.604, "b": 20.095, "c": 13.869}, "sites": [["Ba", "4a", 0, 0.1217, 0], ["Ba", "4a", 0, 0.1227, 0.3594], ["Sn", "4a", 0, 0.2057, 0.6565], ["Ge", "4a", 0, 0.436, 0.2596], ["Te", "4a", 0, 0.0355, 0.6622], ["Te", "4a", 0, 0.2954, 0.0113], ["Te", "4a", 0, 0.3127, 0.3204], ["Te", "4a", 0, 0.3502, 0.6789], ["Te", "4a", 0, 0.5004, 0.4219]], "relaxed_in": "r²SCAN+rVV10", "starting_structure": "a calculated one from the Alexandria database"}, "ground_state": {"method": "r²SCAN+rVV10", "program": "dft", "energy_above_hull_meV_per_atom": 25, "band_gap_eV": 0.0, "band_gap_with_spin_orbit_eV": 0.0, "magnetic_order": "none"}, "notes_on_the_results": {"notes": ["When HSE06 is made self-consistent with spin–orbit coupling, there is still no gap.", "The remaining notes are on the crystal's structure and ground state.", "The crystal's relaxation moved far from the starting structure."]}, "run_times": {"this_property": ["HSE06 single point with band energies (18 atoms, 24 k-points, bands at 3 k-points): 55 s on 32 vCPUs (AMD EPYC).", "r²SCAN+SOC single point with band energies (18 atoms, 81 k-points, with a search for the band edges over many further k-points): 69 s on 16 vCPUs (AMD EPYC).", "HSE06+SOC single point with band energies (18 atoms, 24 k-points, bands at 3 k-points): 24 min on 8 vCPUs (AMD EPYC).", "r²SCAN single point (18 atoms, 20 k-points): 28 s on 4 vCPUs (AMD EPYC).", "r²SCAN single point (18 atoms, 144 k-points): 29 s on 16 vCPUs (AMD EPYC).", "r²SCAN single point with band energies, 3 runs (18 atoms, 80 k-points): from 27 s (bands at 19 k-points) to 60 s (bands at 99 k-points) on 16 vCPUs (AMD EPYC), summing to 1.9 min.", "Together these used 4.7 vCPU-hours."]}}